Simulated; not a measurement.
{"formula": "Na3InBr4", "space_group": "P2/c", "property": "relaxed structure and formation energy", "method": {"name": "r²SCAN+rVV10", "program": "dft"}, "notes": ["A learned potential took the relaxation's first steps, and DFT finished it. No distortion of lower symmetry was looked for, except any that an order of spins or orbitals brings, so the crystal may be unstable against one.", "The hull is built from a list of measured and predicted phases of these elements, in the same method. Most of those were relaxed by a learned potential and then loosely by DFT, which in a few left the potential's cell as it was.", "A label such as Na1 counts that element's sites, in the structure's order.", "The formation energy is relative to bcc Na, fcc In and solid Br₂.", "Our list of phases has no other structure of this formula, so none was compared.", "The gap of a halide in r²SCAN+rVV10 is typically 25 to 35% too narrow, by our tests."], "values": {"formation_energy_eV_per_atom": -1.495, "energy_above_hull_meV_per_atom": 40, "cohesive_energy_eV_per_atom": 2.99, "band_gap_eV": 3.23, "gap_is_direct": false, "least_direct_gap_eV": 3.47, "density_g_per_cm3": 3.69, "volume_Å3_per_atom": 28.35, "magnetic_order": "none", "dimensions_of_bonding": 3, "is_polar": false, "nearest_neighbours_Å": {"Na–Br": 2.87, "In–Br": 3.16}, "neighbours": {"Na1": "6 Br (4 at 2.90 and 2 at 3.09 Å) [NaBr₆ octahedron, angles 87 to 94°]", "Na2": "6 Br (2 at 2.87, 2 at 3.08 and 2 at 3.09 Å) [NaBr₆ octahedron, angles 82 to 97°]", "Na3": "6 Br (2 at 3.00, 2 at 3.01 and 2 at 3.06 Å) [NaBr₆ octahedron, angles 85 to 97°]", "In": "6 Br (2 at 3.16, 2 at 3.23 and 2 at 3.26 Å) [InBr₆ octahedron, angles 86 to 98°]", "Br1": "4 Na at 2.87 to 3.09 Å and 2 In at 3.23 and 3.26 Å", "Br2": "5 Na at 2.90 to 3.09 Å and 1 In at 3.16 Å"}, "lowest_mixture_of_other_formulas": [{"formula": "NaBr", "space_group": "Fm-3m", "share_of_atoms": 0.75, "formation_energy_eV_per_atom": -1.8, "structure_is_from": "the Materials Project"}, {"formula": "InBr", "space_group": "Cmcm", "share_of_atoms": 0.25, "formation_energy_eV_per_atom": -0.741, "structure_is_from": "the Materials Project"}], "energy_above_that_mixture_meV_per_atom": 40}, "structure": {"cell": {"a": 7.515, "b": 8.663, "c": 7.391, "beta": 109.52}, "sites": [["Na", "2e", 0, 0.1163, 0.25], ["Na", "2e", 0, 0.6251, 0.25], ["Na", "2f", 0.5, 0.8778, 0.25], ["In", "2f", 0.5, 0.377, 0.25], ["Br", "4g", 0.22, 0.3557, 0.4994], ["Br", "4g", 0.248, 0.1154, 0.9898]], "relaxed_in": "r²SCAN+rVV10", "before_relaxation": {"source": "a calculated one from the Alexandria database", "space_group": "P2/c", "cell": {"a": 7.65, "b": 8.838, "c": 7.588, "beta": 109.57}, "sites": [["Na", "2e", 0, 0.1206, 0.25], ["Na", "2e", 0, 0.6286, 0.25], ["Na", "2f", 0.5, 0.8782, 0.25], ["In", "2f", 0.5, 0.3734, 0.25], ["Br", "4g", 0.2236, 0.3597, 0.5014], ["Br", "4g", 0.2472, 0.1137, 0.9873]]}}, "notes_on_the_results": {"notes": ["Through its 6 Br, Na1 shares edges with 10 Na and 2 In, and corners with 2 Na (Na–Br–Na 178°) and 4 In. Through its 6 Br, Na2 shares edges with 8 Na and 4 In, and corners with 4 Na (Na–Br–Na 170 to 176°) and 2 In. Through its 6 Br, Na3 shares edges with 8 Na and 4 In, and corners with 6 Na (Na–Br–Na 170 to 178°). Through its 6 Br, In shares edges with 10 Na and 2 In, and corners with 6 Na.", "The relaxed crystal is itself among the listed phases, one from Alexandria.", "No moments survive from a start with parallel spins.", "The band gap is indirect, from a point near k = (0.12, 0.5, 0.4) to Γ. The least direct gap lies at the zone-boundary point k = (0.5, 0, 0). Here k is in the reciprocal axes of the conventional cell."], "on_the_method": {"known_error": "On compounds with a large volume per atom in our tests, it missed measured formation enthalpies by 0.06 eV per atom and volumes by 1.7% on average. Its competing phases and elements may have used any of our builds. Put on one zero, their energies agreed within 0.13 meV per atom in nine of ten, but about one magnetic run in fifty ended in another state."}}, "run_times": {"relaxation_and_ground_state": ["The learned potential PET-MAD, first guess at the structure, which DFT may not use (16 atoms): 11 s on 4 vCPUs (Intel Xeon).", "r²SCAN+rVV10 single point (16 atoms, 3×3×3 k-mesh, spin-polarised): 7 s on 16 vCPUs (Intel Xeon).", "r²SCAN+rVV10 relaxation, 2 runs (16 atoms): 9 s (3×3×3 k-mesh, 6 steps) and 9 s (90 k-points, 2 steps) on 16 vCPUs.", "r²SCAN+rVV10 single point with band energies, 3 runs (16 atoms, 3×3×3 k-mesh): from 11 s (bands at 71 k-points) to 14 s (bands at 20 k-points) on 16 vCPUs (Intel Xeon), summing to 38 s.", "Together these used 18 vCPU-minutes."]}}